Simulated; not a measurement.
{"formula": "C14H20N2NaO2P", "space_group": "Cc", "property": "band gap", "method": {"name": "HSE06, without phonons or spin–orbit coupling, but for the values that name the coupling", "program": "dft", "known_error": "In our tests on 150 semiconductors to which it gave 1 to 4 eV, HSE06 missed the measured gap by 0.3 eV on average, and was up to about 1 eV too narrow in ionic ones."}, "notes": ["Coordinates of k are in the reciprocal axes of the conventional cell."], "values": {"band_gap_eV": 3.85, "gap_type": "direct", "valence_top_at": "zone-boundary point k = (1, 0, 0)", "conduction_bottom_at": "zone-boundary point k = (1, 0, 0)", "least_direct_gap_eV": 3.85, "band_gap_with_spin_orbit_eV": 3.85}, "structure": {"cell": {"a": 14.89, "b": 8.297, "c": 12.319, "beta": 95.03}, "sites": [["Na", "4a", 0.0089, 0.1687, -0.001], ["C", "4a", 0.0144, 0.3733, 0.3358], ["C", "4a", 0.0586, 0.4421, 0.5199], ["C", "4a", 0.0513, 0.297, 0.4436], ["C", "4a", 0.1833, 0.2361, 0.1635], ["C", "4a", 0.2354, 0.0766, 0.0235], ["C", "4a", 0.2291, 0.2971, 0.6991], ["C", "4a", 0.2266, 0.3535, 0.8065], ["C", "4a", 0.2668, 0.1456, 0.2086], ["C", "4a", 0.3147, 0.1156, 0.1055], ["C", "4a", 0.3012, 0.3315, 0.6395], ["C", "4a", 0.2963, 0.4447, 0.8563], ["C", "4a", 0.3724, 0.4257, 0.6873], ["C", "4a", 0.37, 0.4829, 0.7971], ["C", "4a", 0.449, -0.0045, 0.3747], ["P", "4a", 0.0098, 0.0789, 0.7311], ["O", "4a", 0.1615, 0.1743, 0.0542], ["O", "4a", 0.4923, 0.0575, 0.4754], ["N", "4a", 0.4484, 0.5297, 0.1405], ["N", "4a", 0.444, 0.4276, 0.3319], ["H", "4a", 0.0444, 0.4129, 0.6033], ["H", "4a", 0.0033, 0.2086, 0.4702], ["H", "4a", 0.0682, 0.435, 0.2973], ["H", "4a", 0.125, 0.4989, 0.5218], ["H", "4a", 0.1162, 0.2374, 0.4387], ["H", "4a", 0.1251, 0.216, 0.2098], ["H", "4a", 0.1733, 0.2251, 0.6637], ["H", "4a", 0.2164, 0.0507, 0.5282], ["H", "4a", 0.1691, 0.3236, 0.8511], ["H", "4a", 0.1964, 0.3657, 0.1586], ["H", "4a", 0.2466, 0.1061, 0.9394], ["H", "4a", 0.2484, 0.0308, 0.2443], ["H", "4a", 0.3035, 0.2867, 0.5569], ["H", "4a", 0.3066, 0.2161, 0.2699], ["H", "4a", 0.2951, 0.5142, 0.4398], ["H", "4a", 0.3489, 0.2253, 0.0816], ["H", "4a", 0.3637, 0.0177, 0.1136], ["H", "4a", 0.385, 0.062, 0.8903], ["H", "4a", 0.4356, 0.0974, 0.3198], ["H", "4a", 0.4818, 0.2131, 0.7785]], "relaxed_in": "r²SCAN+rVV10", "starting_structure": "a measured one from the Crystallography Open Database"}, "ground_state": {"method": "r²SCAN+rVV10", "program": "dft", "energy_above_hull_meV_per_atom": 213, "band_gap_eV": 3.23, "magnetic_order": "none"}, "notes_on_the_results": {"notes": ["Spin–orbit coupling doesn't change the gap in r²SCAN on this structure, and so is taken not to change HSE06's.", "The remaining notes are on the crystal's structure and ground state.", "Its volume ends 8% smaller than in the measured structure from which it began. The calculation leaves out thermal and zero-point expansion."]}, "run_times": {"this_property": ["HSE06 single point with band energies (80 atoms, 9 k-points, bands at 5 k-points): 89 s on 16 vCPUs (AMD EPYC).", "r²SCAN single point, 2 runs (80 atoms): 18 s (18 k-points) and 65 s (64 k-points) on 16 vCPUs (AMD EPYC).", "r²SCAN single point with band energies, 2 runs (80 atoms, 18 k-points): 36 s (bands at 22 k-points) and 62 s (bands at 58 k-points) on 16 vCPUs (AMD EPYC).", "r²SCAN+SOC single point with band energies (80 atoms, 18 k-points, with a search for the band edges over many further k-points): 3.5 min on 16 vCPUs (AMD EPYC).", "Together these used 2.1 vCPU-hours.", "Of these, the runs added for a study of the band edges with spin–orbit coupling (methods run: r²SCAN, r²SCAN+SOC) used 1.7 vCPU-hours.", "A calculation may also rest on runs that weren't added for it."]}}